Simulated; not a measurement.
{"formula": "Ti3Ni4As4", "space_group": "Pm", "property": "relaxed structure and formation energy", "method": {"name": "r²SCAN", "program": "dft", "known_error": "On compounds other than oxides and halides in our tests, it missed measured formation enthalpies by 0.06 eV per atom and volumes by 1.6% on average. Its competing phases and elements may have used any of our builds. Put on one zero, their energies agreed within 0.13 meV per atom in nine of ten, but about one magnetic run in fifty ended in another state."}, "notes": ["A learned potential took the relaxation's first steps, and DFT finished it. No distortion of lower symmetry was looked for, except any that an order of spins or orbitals brings, so the crystal may be unstable against one.", "The hull is built from a list of measured and predicted phases of these elements, in the same method. Most of those were relaxed by a learned potential and then loosely by DFT, which in a few left the potential's cell as it was.", "In our tests the cohesive energies of 22 transition metals missed by 0.4 eV per atom on average, and a compound carries its elements' errors in proportion.", "The states at the Fermi level are averaged over about 0.1 eV.", "A label such as Ti1 counts that element's sites, in the structure's order.", "The formation energy is relative to ω-Ti (lower in r²SCAN than its usual form), ferromagnetic fcc Ni and black As (not its usual form).", "Our list of phases has no other structure of this formula, so none was compared."], "structure": {"cell": {"a": 6.166, "b": 3.674, "c": 7.026, "beta": 90.35}, "sites": [["Ti", "1a", 0, 0, 0], ["Ti", "1a", 0.4921, 0, 0.1327], ["Ti", "1b", 0.5557, 0.5, 0.5052], ["Ni", "1a", 0.4066, 0, 0.7582], ["Ni", "1a", 0.8868, 0, 0.3769], ["Ni", "1b", 0.1734, 0.5, 0.2577], ["Ni", "1b", 0.6602, 0.5, 0.8763], ["As", "1a", 0.2636, 0, 0.4484], ["As", "1a", 0.7945, 0, 0.6946], ["As", "1b", 0.2747, 0.5, 0.9261], ["As", "1b", 0.7851, 0.5, 0.1932]], "relaxed_in": "r²SCAN", "before_relaxation": {"source": "a calculated one from the Open Quantum Materials Database", "space_group": "Pm", "cell": {"a": 6.183, "b": 3.691, "c": 7.093, "beta": 90.47}, "sites": [["Ti", "1a", 0, 0, 0], ["Ti", "1a", 0.4923, 0, 0.1295], ["Ti", "1b", 0.5578, 0.5, 0.502], ["Ni", "1a", 0.4069, 0, 0.7543], ["Ni", "1a", 0.8866, 0, 0.3761], ["Ni", "1b", 0.1748, 0.5, 0.2541], ["Ni", "1b", 0.661, 0.5, 0.8748], ["As", "1a", 0.2664, 0, 0.4443], ["As", "1a", 0.7973, 0, 0.6934], ["As", "1b", 0.2732, 0.5, 0.9224], ["As", "1b", 0.7847, 0.5, 0.1912]]}}, "values": {"formation_energy_eV_per_atom": -0.76, "energy_above_hull_meV_per_atom": 0, "cohesive_energy_eV_per_atom": 4.77, "band_gap_eV": 0.0, "states_at_fermi_level_per_eV_per_atom": 0.21, "unenhanced_sommerfeld_coefficient_mJ_per_K2_per_mol_of_atoms": 0.49, "density_g_per_cm3": 7.07, "volume_Å3_per_atom": 14.47, "magnetic_order": "none", "dimensions_of_bonding": 3, "is_polar": true, "nearest_neighbours_Å": {"Ni–As": 2.31, "Ti–As": 2.49}, "neighbours": {"Ti1": "5 As (1 at 2.49, 2 at 2.55 and 2 at 2.64 Å), 6 Ni at 2.74 to 3.04 Å and 2 Ti at 3.17 and 3.27 Å [1 more As at 3.54 Å]", "Ti2": "5 As (2 at 2.61, 1 at 2.63 and 2 at 2.69 Å), 6 Ni at 2.68 to 2.97 Å and 4 Ti (1 at 3.17, 2 at 3.22 and 1 at 3.27 Å) [1 more As at 3.61 Å]", "Ti3": "5 As (2 at 2.60, 1 at 2.62 and 2 at 2.70 Å), 6 Ni at 2.68 to 2.92 Å and 2 Ti at 3.22 Å [1 more As at 3.44 Å]", "Ni1": "4 As (2 at 2.33, 1 at 2.34 and 1 at 2.44 Å), 2 Ni at 2.55 Å and 4 Ti (1 at 2.68, 2 at 2.72 and 1 at 3.04 Å) [NiAs₄ tetrahedron, angles 101 to 116°]", "Ni2": "4 As (1 at 2.31, 2 at 2.33 and 1 at 2.37 Å), 2 Ni at 2.69 Å and 4 Ti (1 at 2.74, 2 at 2.89 and 1 at 2.97 Å) [NiAs₄ tetrahedron, angles 92 to 118°]", "Ni3 and Ni4": "4 As at 2.34 to 2.43 Å, 2 Ni at 2.55 to 2.69 Å and 5 Ti at 2.68 to 2.92 Å [NiAs₄ tetrahedron, angles 95 to 119°]", "As1": "4 Ni (3 at 2.34 and 1 at 2.37 Å) and 3 Ti (2 at 2.60 and 1 at 2.63 Å)", "As2": "4 Ni (1 at 2.31, 2 at 2.39 and 1 at 2.44 Å) and 3 Ti (1 at 2.49 and 2 at 2.70 Å)", "As3": "4 Ni (2 at 2.33, 1 at 2.40 and 1 at 2.42 Å) and 4 Ti (2 at 2.55 and 2 at 2.69 Å)", "As4": "4 Ni (2 at 2.33, 1 at 2.35 and 1 at 2.43 Å) and 5 Ti (2 at 2.61, 1 at 2.62 and 2 at 2.64 Å)"}, "lowest_mixture_of_other_formulas": [{"formula": "TiNiAs", "space_group": "Pnma", "share_of_atoms": 0.716, "formation_energy_eV_per_atom": -0.826, "structure_is_from": "the Materials Project"}, {"formula": "Ni11As8", "space_group": "P4_12_12", "share_of_atoms": 0.216, "formation_energy_eV_per_atom": -0.309, "structure_is_from": "the Materials Project"}, {"formula": "TiAs", "space_group": "P6_3/mmc", "share_of_atoms": 0.068, "formation_energy_eV_per_atom": -1.06, "structure_is_from": "the Materials Project"}], "energy_above_that_mixture_meV_per_atom": -30}, "notes_on_the_results": {"notes": ["Through its 5 As, Ti1 shares edges with 4 Ti and 6 Ni, and corners with 8 Ti (Ti–As–Ti 134 to 139°) and 8 Ni. Through its 5 As, Ti2 shares edges with 6 Ti and 6 Ni, and corners with 4 Ti (Ti–As–Ti 135 to 139°) and 8 Ni. Through its 5 As, Ti3 shares edges with 4 Ti and 6 Ni, and corners with 4 Ti (Ti–As–Ti 134 to 135°) and 8 Ni. Through its 4 As, Ni1 shares edges with 4 Ti and 2 Ni, and corners with 6 Ti and 8 Ni (Ni–As–Ni 104 to 128°). Through its 4 As, Ni2 shares edges with 4 Ti and 2 Ni, and corners with 8 Ti and 8 Ni (Ni–As–Ni 104 to 128°). Through their 4 As, Ni3 and Ni4 each share edges with 5 Ti and 2 Ni, and corners with 5 Ti and 8 Ni (Ni–As–Ni 101 to 128°).", "The relaxed crystal is itself among the listed phases, one from OQMD.", "No lower state came from starting with parallel spins.", "It has no gap, as the valence and conduction bands overlap, by at least 0.27 eV."]}, "run_times": {"relaxation_and_ground_state": ["The learned potential PET-OMat, first guess at the structure, which DFT may not use (11 atoms): 7 s on 4 vCPUs (Intel Xeon).", "r²SCAN single point, 2 runs (11 atoms): 18 s (210 k-points, light settings) and 19 s (60 k-points, spin-polarised) on 4 vCPUs (AMD EPYC).", "r²SCAN single point, 3 runs (11 atoms): from 13 s (210 k-points, spin-polarised, light settings) to 24 s (540 k-points) on 16 vCPUs (AMD EPYC), summing to 51 s.", "r²SCAN relaxation (11 atoms, 240 k-points, 5 steps): 20 s on 16 vCPUs (AMD EPYC).", "r²SCAN single point with band energies, 3 runs (11 atoms, 280 k-points): from 15 s (bands at 40 k-points) to 64 s (bands at 1,319 k-points) on 16 vCPUs (AMD EPYC), summing to 1.7 min.", "r²SCAN single point with band energies (11 atoms, 280 k-points, bands at 25 k-points): 39 s on 4 vCPUs (AMD EPYC).", "Together these used 52 vCPU-minutes."]}}